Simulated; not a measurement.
{"material": "amorphous SiO₂/largely crystalline HfO₂ with an oxide layer of 50% Be and 50% Nb, at 10.9×10¹⁴ cations/cm²", "family": "thinner and thicker dipole layers between amorphous silica and largely crystalline hafnia", "design": {"dopant": "Nb", "codopant": "Be", "share": 50, "cations": 12}, "added_cations_1e14_per_cm2": {"Be": 5.44, "Nb": 5.44}, "method": "Learned potentials made this structure. NEP89 quenched the two films, and PET-MAD relaxed them, and then, with every mass set to 25 u, melted the middle of the stack at 5000 K, held it at 3200 K for 4.5 ps, cooled it to 1400 K in 9 ps and then to 100 K, and relaxed it. r²SCAN at 500 eV (PAW, Γ point, dipole correction) then relaxed it for up to 12 steps, towards 0.12 eV/Å. Atoms tagged 0 stayed where the potentials put them, and those tagged 2 moved as one body. The undoped stacks' and crystalline oxides' values were calculated beforehand in the DFT code, with the same PAW files. A threshold shift is the vacuum step of a blank, which is the same stack with a layer of HfO₂, less this stack's. The blank's layer has as many cations as this one. What HSE06 adds to the blank is taken from a blank with eight. No cell was tested for whether bonds still join the silica to the hafnia.", "check_against_measurements": "At this dose the method failed its check. With La, Al and Y, mean shifts from the blank were 0.37 V off, where predicting no shift gives 0.29, though the three came out in the measured order. From the stack with no layer, which wasn't the check's zero, they were 0.20 V off. The measured values were interpolated or scaled from other doses, and the other elements and quantities are unchecked at this one. No measured shift was compared for Be. No measured shift was compared for Nb.", "limits": "There is no silicon channel, gate metal or fixed charge, and the layer was put at the interface by hand. The potentials have no explicit long-range electrostatics. PET-MAD's energies favour large dipoles more than r²SCAN's do, so it probably exaggerates differences between layers. The slab's free faces can set its gap. The melt's height is fixed by an assumed volume for each oxide, which the added thickness mostly repeats.", "note": "This is one small glass. Its step scatters from glass to glass by 0.6 to 1.2 V, depending on the layer, so only the mean of many is a prediction. A state's shares are as the DFT code divides it among the atoms, and another division would give other shares.", "zero_of_the_shifts": "The blank only adds HfO₂ to HfO₂, which should shift nothing, yet its vacuum step lies 0.41 ± 0.05 V from that of the stack with no layer, for an unknown cause. So the zero of these shifts is unsure by about that much, and those from the blank were mostly more negative than the measured ones. This layer's mean shift is negative from the blank and positive from the stack with no layer, so the calculation doesn't show which way it moves a threshold.", "threshold_shift_of_all_cells_V": {"mean": -0.128, "standard_error": 0.07, "cells": 126, "mean_from_the_stack_with_no_layer": 0.292}, "r2SCAN": {"vacuum_step_hafnia_less_silica_eV": -1.578, "slab_gap_eV": 3.524, "highest_filled_state_shares": {"O": 0.94, "Si": 0.0, "Hf": 0.03, "Be": 0.01, "Nb": 0.01}, "lowest_empty_state_shares": {"O": 0.3, "Si": 0.01, "Hf": 0.02, "Be": 0.0, "Nb": 0.67}, "threshold_shift_V": -0.171, "largest_force_left_eV_per_angstrom": 0.1, "dopants": {"Be": {"effective_coordination_number": 3.02, "oxygen_bond_angstrom": 1.572, "share_of_its_oxygens_on_Si": 0.5, "share_of_its_oxygens_on_Hf": 0.38}, "Nb": {"effective_coordination_number": 4.55, "oxygen_bond_angstrom": 1.913, "share_of_its_oxygens_on_Si": 0.28, "share_of_its_oxygens_on_Hf": 0.52}}, "Si_O_Si_bridges": 40, "oxygens_on_one_Si": 16, "O_O_bonds": 0}, "structure_from_the_learned_potentials": {"cell_angstrom": [10.5, 10.5, 30.0], "elements": "O Si O O O Si Si Si Si O O Si O O O O Si O O O O O O Si O Si O O O O O Si O O O O Si O O Si O O Si O Si Si O O O Si Si Si Si O Si Si O Si O O O Si Si O O O O O O O O O O Hf O O O Hf Hf Hf O O O Hf O O O O Hf Hf Hf Hf O Hf Hf O O O O O Hf Hf O O O Hf Hf Hf O O O O O O O Hf O O O O O O O Hf O O Hf Hf Hf O O Hf O O O O Hf O O O O O O Hf O O Be O Be O Be O O Nb O O O O O Be Nb O Nb O Nb O O O Nb O Be O O O O Be Nb", "tags": "100111011111110000011000110101110111101010111000010100011101000001110001222211122121211111112122112221212221222211121112211212122111221122112212111111111111111111111111111111111", "positions_angstrom": [[3.233, 10.349, 9.971], [4.524, 10.298, 5.909], [1.972, 4.996, 6.455], [1.975, 4.154, 10.583], [4.614, 4.177, 10.949], [3.283, 1.19, 10.878], [3.104, 3.962, 7.026], [0.962, 3.031, 11.166], [5.172, 10.33, 12.773], [0.736, 8.344, 10.516], [9.481, 0.356, 14.584], [1.622, 8.254, 16.082], [0.865, 9.944, 12.747], [7.703, 2.673, 10.311], [4.598, 0.019, 7.547], [3.506, 0.895, 5.246], [0.924, 6.164, 6.92], [7.426, 4.479, 6.302], [9.435, 8.549, 8.619], [0.807, 7.164, 12.822], [6.96, 7.86, 11.646], [1.912, 10.171, 6.851], [0.801, 6.593, 8.49], [9.848, 1.529, 6.254], [1.375, 6.664, 16.465], [8.379, 5.175, 14.254], [3.828, 8.836, 5.685], [9.329, 1.342, 12.187], [4.62, 3.964, 6.358], [3.654, 2.108, 15.241], [4.585, 8.986, 12.086], [10.318, 7.46, 9.482], [3.237, 8.404, 8.204], [1.918, 1.76, 11.579], [7.235, 5.904, 15.19], [4.861, 6.653, 10.907], [0.368, 8.595, 12.074], [7.57, 10.186, 7.503], [6.8, 10.281, 12.501], [2.565, 8.672, 6.729], [9.228, 8.875, 12.164], [9.697, 3.078, 6.66], [9.002, 1.693, 10.66], [9.357, 6.528, 10.336], [5.565, 5.319, 11.504], [2.15, 1.126, 6.129], [9.974, 0.565, 7.567], [9.91, 5.659, 6.537], [6.497, 2.114, 6.89], [3.42, 3.856, 9.919], [7.138, 0.727, 6.319], [7.714, 8.93, 12.657], [8.919, 4.444, 7.008], [8.658, 4.427, 8.627], [4.135, 9.626, 8.832], [7.382, 4.058, 9.529], [5.414, 8.941, 9.606], [5.44, 8.14, 11.016], [6.092, 4.233, 8.505], [2.071, 4.705, 14.196], [2.488, 2.455, 7.025], [8.942, 10.105, 8.385], [6.124, 3.7, 6.961], [1.508, 7.546, 6.246], [8.492, 1.073, 5.474], [7.071, 5.188, 10.718], [8.745, 0.322, 9.824], [10.329, 2.519, 10.132], [3.309, 4.565, 8.491], [6.03, 0.002, 5.373], [0.724, 1.404, 5.396], [3.652, 2.271, 9.729], [3.516, 2.766, 22.936], [5.266, 3.883, 23.217], [0.019, 5.293, 22.735], [5.26, 5.254, 24.686], [1.673, 6.633, 20.909], [6.878, 10.493, 20.622], [7.011, 5.601, 20.476], [7.019, 1.3, 24.327], [7.017, 0.043, 22.745], [7.0, 4.172, 19.052], [1.765, 0.004, 24.699], [5.463, 2.868, 19.414], [7.014, 8.017, 22.928], [3.672, 8.837, 19.288], [2.761, 6.212, 18.774], [7.775, 8.601, 14.262], [1.744, 7.99, 19.276], [3.599, 10.295, 20.653], [10.457, 5.565, 20.574], [8.968, 2.236, 15.349], [3.504, 5.294, 22.736], [8.77, 3.047, 19.108], [8.77, 3.882, 23.22], [8.763, 5.256, 24.687], [1.777, 9.311, 21.082], [5.144, 6.527, 20.148], [8.772, 0.004, 24.697], [5.267, 0.004, 24.7], [5.264, 9.134, 23.227], [3.393, 5.362, 20.52], [3.513, 0.042, 22.743], [7.152, 6.659, 18.592], [0.019, 2.767, 22.938], [3.51, 6.545, 24.321], [1.767, 3.884, 23.224], [0.117, 0.049, 20.646], [0.018, 0.044, 22.739], [0.012, 8.018, 22.931], [5.27, 2.447, 24.747], [1.759, 7.697, 24.75], [8.778, 4.213, 20.996], [8.768, 9.755, 17.267], [5.251, 2.312, 17.509], [3.518, 1.297, 24.327], [6.91, 9.148, 19.143], [8.739, 6.813, 20.576], [6.396, 8.003, 16.614], [1.769, 2.446, 24.754], [5.264, 7.694, 24.749], [10.497, 6.715, 18.705], [5.305, 9.311, 21.217], [7.011, 6.547, 24.316], [7.366, 1.717, 19.726], [7.009, 5.293, 22.731], [5.398, 7.831, 18.522], [8.764, 9.135, 23.223], [0.018, 1.295, 24.327], [2.082, 1.188, 20.22], [3.008, 4.632, 16.62], [8.721, 8.068, 18.791], [7.02, 2.768, 22.933], [8.76, 7.696, 24.748], [4.11, 7.195, 16.957], [1.675, 4.065, 21.054], [1.762, 9.135, 23.224], [3.512, 8.017, 22.937], [10.442, 9.113, 19.338], [1.81, 2.443, 17.555], [1.763, 5.255, 24.697], [8.768, 2.447, 24.754], [8.741, 9.8, 21.089], [0.012, 6.548, 24.321], [5.256, 7.41, 14.217], [5.014, 1.164, 20.332], [2.871, 6.088, 17.193], [4.894, 10.064, 16.899], [8.334, 6.138, 11.338], [0.471, 2.73, 15.228], [10.432, 6.576, 17.139], [4.427, 1.064, 12.042], [4.936, 10.255, 14.375], [5.248, 1.186, 16.037], [9.881, 5.416, 14.939], [3.473, 3.599, 19.358], [10.234, 1.753, 19.721], [2.85, 8.509, 15.09], [5.885, 5.188, 13.038], [6.013, 6.121, 14.187], [1.609, 2.837, 19.334], [8.143, 3.601, 14.236], [9.052, 9.264, 15.568], [5.312, 4.157, 21.077], [4.711, 8.483, 15.551], [8.695, 5.839, 12.818], [1.732, 8.976, 17.485], [8.812, 2.784, 17.19], [0.579, 5.394, 13.45], [8.991, 7.248, 16.791], [7.447, 6.858, 16.476], [0.258, 8.634, 15.268], [6.989, 1.325, 15.511], [0.234, 3.894, 12.352], [0.116, 4.142, 19.049], [10.163, 0.372, 13.033], [2.248, 3.246, 15.735]]}, "structure_after_r2SCAN": {"cell_angstrom": [10.5, 10.5, 30.0], "elements": "O Si O O O Si Si Si Si O O Si O O O O Si O O O O O O Si O Si O O O O O Si O O O O Si O O Si O O Si O Si Si O O O Si Si Si Si O Si Si O Si O O O Si Si O O O O O O O O O O Hf O O O Hf Hf Hf O O O Hf O O O O Hf Hf Hf Hf O Hf Hf O O O O O Hf Hf O O O Hf Hf Hf O O O O O O O Hf O O O O O O O Hf O O Hf Hf Hf O O Hf O O O O Hf O O O O O O Hf O O Be O Be O Be O O Nb O O O O O Be Nb O Nb O Nb O O O Nb O Be O O O O Be Nb", "tags": "100111011111110000011000110101110111101010111000010100011101000001110001222211122121211111112122112221212221222211121112211212122111221122112212111111111111111111111111111111111", "positions_angstrom": [[3.207, 10.354, 9.953], [4.524, 10.298, 5.909], [1.972, 4.996, 6.455], [1.95, 4.17, 10.574], [4.596, 4.187, 10.931], [3.217, 1.202, 10.85], [3.104, 3.962, 7.026], [0.91, 3.07, 11.153], [5.113, 10.387, 12.76], [0.706, 8.381, 10.532], [9.33, 0.49, 14.568], [1.379, 8.429, 16.05], [0.76, 10.011, 12.762], [7.664, 2.686, 10.301], [4.598, 0.019, 7.547], [3.506, 0.895, 5.246], [0.924, 6.164, 6.92], [7.426, 4.479, 6.302], [9.435, 8.549, 8.619], [0.705, 7.228, 12.841], [6.89, 7.897, 11.644], [1.912, 10.171, 6.851], [0.801, 6.593, 8.49], [9.848, 1.529, 6.254], [1.144, 6.849, 16.474], [8.241, 5.247, 14.26], [3.828, 8.836, 5.685], [9.276, 1.396, 12.166], [4.62, 3.964, 6.358], [3.479, 2.233, 15.357], [4.54, 9.009, 12.113], [10.324, 7.47, 9.487], [3.237, 8.404, 8.204], [1.85, 1.776, 11.54], [7.083, 6.017, 15.148], [4.812, 6.674, 10.894], [0.29, 8.656, 12.08], [7.57, 10.186, 7.503], [6.73, 10.352, 12.448], [2.565, 8.672, 6.729], [9.15, 8.897, 12.133], [9.697, 3.078, 6.66], [8.971, 1.717, 10.636], [9.363, 6.535, 10.344], [5.54, 5.343, 11.465], [2.15, 1.126, 6.129], [9.974, 0.565, 7.567], [9.91, 5.659, 6.537], [6.497, 2.114, 6.89], [3.393, 3.861, 9.917], [7.138, 0.727, 6.319], [7.639, 8.996, 12.61], [8.919, 4.444, 7.008], [8.658, 4.427, 8.627], [4.135, 9.626, 8.832], [7.373, 4.068, 9.517], [5.4, 8.963, 9.622], [5.38, 8.163, 11.027], [6.092, 4.233, 8.505], [1.906, 4.808, 14.249], [2.488, 2.455, 7.025], [8.942, 10.105, 8.385], [6.124, 3.7, 6.961], [1.508, 7.546, 6.246], [8.492, 1.073, 5.474], [7.054, 5.218, 10.69], [8.731, 0.336, 9.815], [10.286, 2.559, 10.107], [3.309, 4.565, 8.491], [6.03, 0.002, 5.373], [0.724, 1.404, 5.396], [3.616, 2.28, 9.713], [3.205, 3.187, 22.954], [4.955, 4.303, 23.236], [-0.291, 5.714, 22.754], [4.949, 5.674, 24.704], [1.372, 7.016, 20.92], [6.587, 10.852, 20.629], [6.7, 5.976, 20.476], [6.708, 1.72, 24.345], [6.706, 0.464, 22.763], [6.699, 4.533, 19.042], [1.454, 0.424, 24.717], [5.166, 3.218, 19.429], [6.703, 8.438, 22.946], [3.362, 9.207, 19.284], [2.443, 6.52, 18.787], [7.616, 8.668, 14.209], [1.451, 8.349, 19.284], [3.3, 10.658, 20.667], [10.16, 5.938, 20.591], [8.81, 2.357, 15.438], [3.194, 5.714, 22.754], [8.468, 3.405, 19.136], [8.459, 4.302, 23.238], [8.452, 5.677, 24.705], [1.478, 9.685, 21.104], [4.826, 6.926, 20.131], [8.461, 0.425, 24.715], [4.956, 0.425, 24.718], [4.953, 9.555, 23.245], [3.113, 5.741, 20.52], [3.202, 0.463, 22.761], [6.85, 7.038, 18.656], [-0.292, 3.187, 22.956], [3.199, 6.965, 24.339], [1.456, 4.305, 23.242], [-0.186, 0.406, 20.67], [-0.293, 0.465, 22.757], [-0.298, 8.439, 22.949], [4.959, 2.867, 24.765], [1.448, 8.118, 24.769], [8.469, 4.596, 21.012], [8.577, 9.966, 17.217], [5.058, 2.427, 17.585], [3.207, 1.718, 24.345], [6.665, 9.538, 19.115], [8.46, 7.18, 20.585], [6.201, 8.185, 16.517], [1.458, 2.867, 24.772], [4.954, 8.115, 24.767], [10.224, 7.054, 18.708], [5.006, 9.681, 21.224], [6.701, 6.968, 24.334], [7.069, 2.1, 19.795], [6.698, 5.713, 22.75], [5.131, 8.233, 18.485], [8.454, 9.555, 23.241], [-0.292, 1.716, 24.345], [1.771, 1.539, 20.252], [2.824, 4.838, 16.668], [8.45, 8.377, 18.758], [6.71, 3.188, 22.951], [8.449, 8.117, 24.766], [3.878, 7.439, 16.994], [1.368, 4.443, 21.072], [1.452, 9.555, 23.242], [3.201, 8.438, 22.955], [10.144, 9.463, 19.367], [1.537, 2.743, 17.632], [1.452, 5.675, 24.716], [8.457, 2.868, 24.772], [8.44, 10.18, 21.131], [-0.298, 6.969, 24.339], [4.939, 7.333, 14.266], [4.713, 1.532, 20.368], [2.633, 6.313, 17.227], [4.684, 10.16, 16.947], [8.327, 6.12, 11.316], [0.305, 2.85, 15.293], [10.2, 6.806, 17.163], [4.345, 1.097, 12.028], [4.855, 10.332, 14.367], [5.076, 1.297, 16.126], [9.729, 5.499, 14.958], [3.184, 3.943, 19.403], [9.937, 2.133, 19.79], [2.631, 8.709, 15.088], [5.854, 5.232, 13.002], [5.832, 6.14, 14.174], [1.297, 3.194, 19.391], [7.991, 3.672, 14.276], [8.842, 9.413, 15.53], [5.025, 4.556, 21.087], [4.502, 8.587, 15.475], [8.641, 5.85, 12.81], [1.396, 9.206, 17.431], [8.586, 3.02, 17.233], [0.427, 5.466, 13.453], [8.744, 7.436, 16.768], [7.256, 7.063, 16.343], [0.023, 8.735, 15.19], [6.827, 1.409, 15.604], [0.185, 3.952, 12.328], [-0.187, 4.502, 19.059], [10.088, 0.472, 13.061], [2.08, 3.416, 15.805]]}, "run_times": ["melt and quench of 2 cells with the learned potential PET-MAD, 64 runs (177 atoms): 2,100 to 5,420 s each on 4 vCPUs (AMD EPYC, Intel Xeon).", "r²SCAN relaxation, 127 runs (177 atoms): 115 to 738 s each on 16 vCPUs (AMD EPYC, Intel Xeon).", "HSE06 single point, 4 runs (177 atoms): 435 to 541 s each on 16 vCPUs (AMD EPYC)."]}